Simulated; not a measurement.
{"formula": "Li7VN4", "space_group": "P4_2/nmc", "property": "lattice thermal conductivity", "of": {"temperature_K": 300}, "method": {"name": "the phonons' Boltzmann equation with three-phonon, four-phonon and isotope scattering, and wave-like tunnelling between branches, on forces from r²SCAN", "program": "The DFT code, phono3py 4.13 and FourPhonon 1.3, with our own scripts for the force constants", "known_error": "In our test of r²SCAN near 300 K on 44 crystals that are bonded in three dimensions, it lay typically 13% above single crystals' measured values and 50% above polycrystals', and one in ten was off by a factor of 2."}, "notes": ["The conductivity is a mean over directions, for the perfect lattice as it is at 0 K, whether or not that survives to this temperature.", "The force constants were fitted to the forces in 58 randomly displaced supercells, with Born charges found by perturbation theory with r²SCAN.", "The strongest bonds set the cubic forces' share, which says little of a loosely held atom.", "The carriers' medians are weighted by the heat that each mode carries, and that of the free path needn't be the product of the other two. These medians follow whichever modes still carry the heat, so more scattering can raise them.", "Branches are counted from the lowest at each wavevector.", "The phonons' mesh has 225 wavevectors, and a listed mode's share of the heat is that of all its equivalent wavevectors together. The modes nearest Γ also stand for the longer waves that the mesh misses, so their shares, and those of the lowest frequencies, depend on the mesh.", "Tunnelling between branches is in the conductivity, and is left out of the shares of the heat and of the medians.", "An element's sites are numbered in the order in which the structure lists them.", "Wavevectors q are in the reciprocal axes of the conventional cell.", "The remaining notes are on the crystal's structure and ground state.", "A real form can lie above another if it is made at high pressure or temperature. DFT can also misrank two forms, as r²SCAN puts rutile above anatase, and hcp Co above bcc.", "The gap in r²SCAN is typically 20 to 30% too narrow, by our tests."], "caution": "The crystal's structure or ground state is in some doubt; see the notes after the results.", "structure": {"origin_choice": 2, "cell": {"a": 6.708, "c": 4.841}, "sites": [["Li", "2a", 0.75, 0.25, 0.75], ["Li", "4d", 0.25, 0.25, 0.1696], ["Li", "8f", 0.0136, 0.9864, 0.25], ["V", "2b", 0.75, 0.25, 0.25], ["N", "8g", 0.25, 0.5251, 0.9623]], "relaxed_in": "r²SCAN", "starting_structure": "a measured one from the Crystallography Open Database"}, "values": {"conductivity_W_per_m_K": 5.7, "conductivity_by_axis_W_per_m_K": {"a": 5.3, "b": 5.3, "c": 6.6}, "isotopically_pure_conductivity_W_per_m_K": 5.8, "conductivity_in_100_nm_grains_W_per_m_K": 4.6, "conductivity_by_axis_within_one_100_nm_grain_W_per_m_K": {"a": 4.0, "b": 4.0, "c": 5.7}, "frequency_below_which_heat_is_carried_in_100_nm_grains_cm-1": {"50%": 136, "90%": 410}, "percent_of_heat_by_the_lowest_three_branches_in_100_nm_grains": 59, "lattice_thermal_diffusivity_mm2_per_s": 1.8, "isochoric_heat_capacity_MJ_per_m3_K": 3.1, "heat_carriers": {"median_free_path_nm": 13, "median_speed_km_per_s": 5.7, "median_lifetime_ps": 2.0, "percent_of_heat_capacity_that_carries_half_the_heat": 0.68}, "frequency_below_which_heat_is_carried_cm-1": {"50%": 109, "90%": 374}, "percent_of_heat_by_frequency_cm-1": {"0 to 100": 47, "100 to 150": 20, "150 to 200": 7, "200 to 250": 5, "250 to 300": 5, "300 to 350": 4, "350 to 400": 4, "400 to 450": 3, "450 to 500": 3, "over 500": 3}, "percent_of_heat_by_branch": {"1": 17, "2": 33, "3": 18, "4": 3, "5": 2, "6": 1, "7 to 72": 26}, "modes_that_carry_the_most_heat": [{"branch": 2, "at": "q = (1/5, 0, 0)", "equivalent_wavevectors": 4, "frequency_cm-1": 68, "speed_km_per_s": 6.7, "lifetime_ps": 23, "percent_of_heat": 14.8}, {"branch": 2, "at": "q = (1/5, 0, 1/9)", "equivalent_wavevectors": 8, "frequency_cm-1": 78, "speed_km_per_s": 6.2, "lifetime_ps": 7.9, "percent_of_heat": 7.0}, {"branch": 1, "at": "q = (1/5, 0, 1/9)", "equivalent_wavevectors": 8, "frequency_cm-1": 76, "speed_km_per_s": 6.2, "lifetime_ps": 7.0, "percent_of_heat": 6.2}, {"branch": 3, "at": "q = (0, 0, 1/9)", "equivalent_wavevectors": 2, "frequency_cm-1": 75, "speed_km_per_s": 9.6, "lifetime_ps": 9.5, "percent_of_heat": 4.3}, {"branch": 3, "at": "q = (1/5, 0, 0)", "equivalent_wavevectors": 4, "frequency_cm-1": 83, "speed_km_per_s": 7.9, "lifetime_ps": 3.3, "percent_of_heat": 3.1}, {"branch": 3, "at": "q = (1/5, 1/5, 0)", "equivalent_wavevectors": 4, "frequency_cm-1": 134, "speed_km_per_s": 8.3, "lifetime_ps": 3.6, "percent_of_heat": 2.8}, {"branch": 3, "at": "q = (1/5, 0, 1/9)", "equivalent_wavevectors": 8, "frequency_cm-1": 96, "speed_km_per_s": 7.2, "lifetime_ps": 1.9, "percent_of_heat": 2.2}, {"branch": 2, "at": "q = (1/5, 1/5, 1/9)", "equivalent_wavevectors": 8, "frequency_cm-1": 92, "speed_km_per_s": 7.0, "lifetime_ps": 2.1, "percent_of_heat": 2.1}], "heat_capacity_weighted_anharmonic_linewidth_percent_of_frequency": 3.3, "cubic_forces_at_classical_thermal_displacements_percent_of_harmonic": 16, "four_phonon_percent_of_heat_carrying_phonons_scattering": 13, "tunnelling_percent_of_conductivity": 17}, "ground_state": {"method": "r²SCAN", "program": "dft", "energy_above_hull_meV_per_atom": 8, "magnetic_order": "none"}, "notes_on_the_results": {"notes": ["The conductivity would be 16% higher without four-phonon scattering, and 1% lower in the relaxation-time approximation.", "Our own correction for the longest sound waves, which phono3py's mesh samples poorly, gives 15% of the conductivity.", "The grains' walls are taken to scatter every phonon. The conductivity in grains includes 0.99 W/(m K) of tunnelling, which was calculated again with the walls' scattering added to the modes' widths. The values by axis within one grain include tunnelling.", "Tunnelling isn't calculated again for the mean values without four-phonon scattering and with one isotope of each element, but is held at 0.99 W/(m K).", "By the fitted force constants, the lowest optical mode at Γ is 156 cm⁻¹, moving the atoms mostly perpendicular to c, with 71% of its kinetic energy on Li (50% on Li2 and 21% on Li3), 16% on N and 13% on V; and the lowest mode of the waves that double the cell, at M, is 85 cm⁻¹, with 58% of its kinetic energy on Li (36% on Li2 and 19% on Li3), 22% on N and 20% on V. A mode can be low because its atoms are heavy, so these shares needn't show which atom is held most loosely.", "A separate calculation of its harmonic spectrum, by frozen waves, found no imaginary mode at its own wavevectors.", "The remaining notes are on the crystal's structure and ground state.", "The crystal lies 8 meV per atom above another structure of this formula, in space group Pa-3."]}, "run_times": {"this_property": ["Drawing of randomly displaced supercells: 4 s on 4 vCPUs (Intel Xeon).", "r²SCAN single point, 58 runs: from 4 s (96 atoms, 4 k-points) to 32 s (120 atoms, 6 k-points) on 16 vCPUs, summing to 9.1 min.", "r²SCAN single point, 4 runs (72 atoms, 4 k-points): 12 to 17 s each on 4 vCPUs (AMD EPYC), summing to 58 s.", "r²SCAN DFPT permittivity and Born charges with their ground state (24 atoms, 72 k-points, further k-points of its own for the field's response): 11 s on 16 vCPUs (Intel Xeon).", "phono3py and FourPhonon, phonon Boltzmann transport with three-phonon scattering and randomly sampled four-phonon processes, after a fit of force constants to given forces (24 atoms, 225 three-phonon q-points): 2.3 min on 16 vCPUs (AMD EPYC).", "Together these used 3.2 vCPU-hours."]}}